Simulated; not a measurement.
{"formula": "Bi11O16(PO4)", "space_group": "P1", "property": "electric field gradients and quadrupole couplings", "method": {"name": "r²SCAN", "program": "dft", "known_error": "In our tests on 74 crystals, 83 quadrupole couplings of various elements lay typically 10% from the measured ones, and within 25% four times in five, though small ones can be far off."}, "notes": ["The gradients are for atoms at rest. Vzz is the tensor's principal value of largest size. A coupling is the size of eQVzz/h, for the isotope's tabulated quadrupole moment Q (Stone, IAEA, INDC(NDS)-0833, 2021, and for Bi arXiv:2503.19488). A site's number counts its element's sites in the structure's order. The gradients are calculated with harder PAW data than usual, which can change the gradients at elements other than Bi by about a tenth.", "Spin–orbit coupling is left out, which can move the gradients at and beside Bi. In our tests it moved some heavy elements' by next to nothing, and Bi's in Bi₂Se₃ by over half.", "The remaining notes are on the crystal's structure and ground state.", "The gap in r²SCAN is typically 20 to 30% too narrow, by our tests."], "caution": "Some of these results are doubtful; see the notes after them.", "structure": {"cell": {"a": 8.931, "b": 8.895, "c": 8.702, "alpha": 109.94, "beta": 109.32, "gamma": 107.7}, "sites": [["Bi", "1a", 0, 0, 0], ["Bi", "1a", -0.0294, 0.4517, 0.1477], ["Bi", "1a", 0.2989, 0.794, 0.0704], ["Bi", "1a", 0.3841, 0.1803, 0.5112], ["Bi", "1a", 0.4128, 0.4493, 0.2711], ["Bi", "1a", 0.4685, 0.1382, 0.8995], ["Bi", "1a", 0.632, 0.9368, 0.5653], ["Bi", "1a", 0.6336, 0.632, 0.9285], ["Bi", "1a", 0.7802, 0.1137, 0.2935], ["Bi", "1a", 0.8839, 0.5546, 0.6445], ["Bi", "1a", 0.935, 0.8006, 0.4237], ["P", "1a", 0.1592, 0.2989, 0.7527], ["O", "1a", 0.1708, 0.2305, 0.5638], ["O", "1a", 0.1401, 0.7916, 0.8263], ["O", "1a", 0.1989, 0.1814, 0.8401], ["O", "1a", 0.1367, 0.3125, 0.1983], ["O", "1a", 0.2302, 0.0268, 0.2115], ["O", "1a", 0.2985, 0.5001, 0.8931], ["O", "1a", 0.3574, 0.9814, 0.6026], ["O", "1a", 0.3976, 0.6869, 0.3682], ["O", "1a", 0.497, 0.4245, 0.5189], ["O", "1a", 0.5144, 0.9451, 0.053], ["O", "1a", 0.5538, 0.0882, 0.4372], ["O", "1a", 0.5559, 0.336, 0.8014], ["O", "1a", 0.7209, 0.8975, 0.3625], ["O", "1a", 0.7474, 0.5858, 0.1489], ["O", "1a", 0.78, 0.7114, 0.5453], ["O", "1a", 0.7567, 0.1936, 0.023], ["O", "1a", 0.8691, 0.6828, 0.8964], ["O", "1a", 0.8655, 0.9461, 0.1493], ["O", "1a", 0.9683, 0.2717, 0.6962], ["O", "1a", 0.9771, 0.5529, 0.4062]], "relaxed_in": "r²SCAN", "starting_structure": "a calculated one from the Materials Project"}, "values": {"sites": {"Bi1": {"Vzz_1e21_V_per_m2": -49.7, "asymmetry": 0.37, "Vzz_axis": "at 38° to its shortest bond (to O)", "isotope": "209Bi", "quadrupole_coupling_size_MHz": 507, "highest_NQR_line_MHz": 83.6}, "Bi2": {"Vzz_1e21_V_per_m2": -57.5, "asymmetry": 0.89, "Vzz_axis": "at 49° to its shortest bond (to O)", "isotope": "209Bi", "quadrupole_coupling_size_MHz": 587, "highest_NQR_line_MHz": 91.2}, "Bi3": {"Vzz_1e21_V_per_m2": 68.4, "asymmetry": 0.92, "Vzz_axis": "at 87° to its shortest bond (to O)", "isotope": "209Bi", "quadrupole_coupling_size_MHz": 698, "highest_NQR_line_MHz": 108}, "Bi4": {"Vzz_1e21_V_per_m2": 25.0, "asymmetry": 0.39, "Vzz_axis": "at 72° to its shortest bond (to O)", "isotope": "209Bi", "quadrupole_coupling_size_MHz": 255, "highest_NQR_line_MHz": 41.9}, "Bi5": {"Vzz_1e21_V_per_m2": -57.3, "asymmetry": 0.47, "Vzz_axis": "at 37° to its shortest bond (to O)", "isotope": "209Bi", "quadrupole_coupling_size_MHz": 585, "highest_NQR_line_MHz": 95.8}, "Bi6": {"Vzz_1e21_V_per_m2": -44.0, "asymmetry": 0.69, "Vzz_axis": "at 23° to its shortest bond (to O)", "isotope": "209Bi", "quadrupole_coupling_size_MHz": 449, "highest_NQR_line_MHz": 71.9}, "Bi7": {"Vzz_1e21_V_per_m2": -60.8, "asymmetry": 0.38, "Vzz_axis": "at 58° to its shortest bond (to O)", "isotope": "209Bi", "quadrupole_coupling_size_MHz": 620, "highest_NQR_line_MHz": 102}, "Bi8": {"Vzz_1e21_V_per_m2": -59.4, "asymmetry": 0.58, "Vzz_axis": "at 30° to its shortest bond (to O)", "isotope": "209Bi", "quadrupole_coupling_size_MHz": 606, "highest_NQR_line_MHz": 98.2}, "Bi9": {"Vzz_1e21_V_per_m2": -60.0, "asymmetry": 0.12, "Vzz_axis": "at 41° to its shortest bond (to O)", "isotope": "209Bi", "quadrupole_coupling_size_MHz": 612, "highest_NQR_line_MHz": 102}, "Bi10": {"Vzz_1e21_V_per_m2": -53.6, "asymmetry": 0.27, "Vzz_axis": "at 41° to its shortest bond (to O)", "isotope": "209Bi", "quadrupole_coupling_size_MHz": 547, "highest_NQR_line_MHz": 90.7}, "Bi11": {"Vzz_1e21_V_per_m2": -51.7, "asymmetry": 0.44, "Vzz_axis": "at 45° to its shortest bond (to O)", "isotope": "209Bi", "quadrupole_coupling_size_MHz": 528, "highest_NQR_line_MHz": 86.6}, "P": {"Vzz_1e21_V_per_m2": 3.03, "asymmetry": 0.67}, "O1": {"Vzz_1e21_V_per_m2": 11.4, "asymmetry": 0.6, "isotope": "17O", "quadrupole_coupling_size_MHz": 7.06, "highest_NQR_line_MHz": 1.99}, "O2": {"Vzz_1e21_V_per_m2": -7.51, "asymmetry": 0.68, "isotope": "17O", "quadrupole_coupling_size_MHz": 4.65, "highest_NQR_line_MHz": 1.3}, "O3": {"Vzz_1e21_V_per_m2": 7.74, "asymmetry": 0.33, "isotope": "17O", "quadrupole_coupling_size_MHz": 4.79, "highest_NQR_line_MHz": 1.41}, "O4": {"Vzz_1e21_V_per_m2": -7.52, "asymmetry": 0.51, "isotope": "17O", "quadrupole_coupling_size_MHz": 4.65, "highest_NQR_line_MHz": 1.33}, "O5": {"Vzz_1e21_V_per_m2": 10.6, "asymmetry": 0.77, "isotope": "17O", "quadrupole_coupling_size_MHz": 6.54, "highest_NQR_line_MHz": 1.8}, "O6": {"Vzz_1e21_V_per_m2": 8.71, "asymmetry": 0.22, "isotope": "17O", "quadrupole_coupling_size_MHz": 5.39, "highest_NQR_line_MHz": 1.6}, "O7": {"Vzz_1e21_V_per_m2": 11.1, "asymmetry": 0.47, "isotope": "17O", "quadrupole_coupling_size_MHz": 6.88, "highest_NQR_line_MHz": 1.98}, "O8": {"Vzz_1e21_V_per_m2": 8.49, "asymmetry": 0.85, "isotope": "17O", "quadrupole_coupling_size_MHz": 5.26, "highest_NQR_line_MHz": 1.43}, "O9": {"Vzz_1e21_V_per_m2": 10.5, "asymmetry": 0.7, "isotope": "17O", "quadrupole_coupling_size_MHz": 6.5, "highest_NQR_line_MHz": 1.81}, "O10": {"Vzz_1e21_V_per_m2": 6.42, "asymmetry": 0.8, "isotope": "17O", "quadrupole_coupling_size_MHz": 3.97, "highest_NQR_line_MHz": 1.09}, "O11": {"Vzz_1e21_V_per_m2": 7.77, "asymmetry": 0.83, "isotope": "17O", "quadrupole_coupling_size_MHz": 4.81, "highest_NQR_line_MHz": 1.31}, "O12": {"Vzz_1e21_V_per_m2": -7.94, "asymmetry": 0.73, "isotope": "17O", "quadrupole_coupling_size_MHz": 4.91, "highest_NQR_line_MHz": 1.36}, "O13": {"Vzz_1e21_V_per_m2": -5.69, "asymmetry": 0.64, "isotope": "17O", "quadrupole_coupling_size_MHz": 3.52, "highest_NQR_line_MHz": 0.989}, "O14": {"Vzz_1e21_V_per_m2": 6.18, "asymmetry": 0.71, "isotope": "17O", "quadrupole_coupling_size_MHz": 3.83, "highest_NQR_line_MHz": 1.06}, "O15": {"Vzz_1e21_V_per_m2": -5.89, "asymmetry": 0.44, "isotope": "17O", "quadrupole_coupling_size_MHz": 3.65, "highest_NQR_line_MHz": 1.06}, "O16": {"Vzz_1e21_V_per_m2": 6.66, "asymmetry": 0.37, "isotope": "17O", "quadrupole_coupling_size_MHz": 4.12, "highest_NQR_line_MHz": 1.21}, "O17": {"Vzz_1e21_V_per_m2": 3.99, "asymmetry": 0.99, "isotope": "17O", "quadrupole_coupling_size_MHz": 2.47, "highest_NQR_line_MHz": 0.655}, "O18": {"Vzz_1e21_V_per_m2": 5.95, "asymmetry": 0.96, "isotope": "17O", "quadrupole_coupling_size_MHz": 3.68, "highest_NQR_line_MHz": 0.98}, "O19": {"Vzz_1e21_V_per_m2": 7.14, "asymmetry": 0.28, "isotope": "17O", "quadrupole_coupling_size_MHz": 4.42, "highest_NQR_line_MHz": 1.31}, "O20": {"Vzz_1e21_V_per_m2": 8.49, "asymmetry": 0.96, "isotope": "17O", "quadrupole_coupling_size_MHz": 5.25, "highest_NQR_line_MHz": 1.4}}}, "ground_state": {"method": "r²SCAN", "program": "dft", "energy_above_hull_meV_per_atom": 65, "magnetic_order": "none", "kind_of_order_is_decided_in_this_method": false}, "notes_on_the_results": {"notes": ["By Löwdin's projections, Bi3's p orbital along the axis of Vzz holds 0.49 electrons, and the two across it 0.60 each on average; Bi7's p orbital along the axis of Vzz holds 0.73 electrons, and the two across it 0.51 each on average; Bi9's p orbital along the axis of Vzz holds 0.69 electrons, and the two across it 0.51 each on average. These counts move charge from anions to cations, so they compare only between sites with like neighbours, and to about 0.03 electron. In our tests such counts followed large changes of a gradient, but not always those of about 10%.", "Where the asymmetry is near 1, Vzz's sign and axis say little.", "The remaining notes are on the crystal's structure and ground state.", "The crystal's relaxation moved far from the starting structure.", "A rougher run with a net moment of 2 μB held in the primitive cell lay 19.3 meV per atom lower, so a state with moments probably lies lower."]}, "run_times": {"this_property": ["r²SCAN single point with electric field gradients (32 atoms, 96 k-points, 800 eV cutoff): 2.6 min on 16 vCPUs (AMD EPYC).", "r²SCAN single point (32 atoms, 96 k-points): 60 s on 16 vCPUs (AMD EPYC).", "Together these used 57 vCPU-minutes."]}}